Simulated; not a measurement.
{"formula": "BiCuO(AsO4)", "space_group": "P-1", "property": "altermagnetism and spin splitting", "method": {"name": "r²SCAN+U (U = 3 eV on Cu)", "program": "dft", "known_error": "Its classing of a given order agreed with a second analysis for all 137 antiferromagnets in our tests, so it is as sure as the calculated order and structure."}, "notes": ["These values belong to the calculated collinear order, which may well not be the real one, and another order would have others.", "The values leave out spin–orbit coupling.", "The remaining notes are on the crystal's structure and ground state.", "In our tests on ten oxides and oxychlorides of divalent Cu, the gap in r²SCAN with a U missed measured ones by 0.4 eV on average, and was from 1.0 too narrow to 0.4 too wide.", "r²SCAN+U can choose the wrong magnetic order, or give one to a crystal that really has none.", "Where Cu is beyond divalent, the gap and the moments can be false: r²SCAN with a U gave both to LaCuO₃, whose films are paramagnetic metals (Wang et al., arXiv:2504.07369, 2025)."], "structure": {"cell": {"a": 5.152, "b": 6.83, "c": 7.315, "alpha": 112.89, "beta": 98.22, "gamma": 105.72}, "sites": [["Bi", "2i", 0.0992, 0.0312, 0.2614], ["Cu", "2i", 0.3337, 0.7443, 0.8789], ["As", "2i", 0.3447, 0.6072, 0.3072], ["O", "2i", 0.0782, 0.3722, 0.2694], ["O", "2i", 0.2286, 0.7216, 0.1599], ["O", "2i", 0.2744, 0.0419, 0.0171], ["O", "2i", 0.3697, 0.4479, 0.7483], ["O", "2i", 0.438, 0.7953, 0.5616]], "relaxed_in": "r²SCAN+U (U = 3 eV on Cu)", "starting_structure": "a calculated one from the Open Quantum Materials Database"}, "values": {"is_altermagnet": false, "largest_spin_moment_within_a_sphere_μB": 0.73}, "ground_state": {"method": "r²SCAN+U", "program": "dft", "energy_above_hull_meV_per_atom": 22, "magnetic_order": "antiferromagnetic"}, "notes_on_the_results": {"notes": ["In the calculated order, spins are opposed in all of the Cu–Cu pairs at 3.06 Å. The real crystal's pattern can be another.", "It isn't an altermagnet, since an inversion takes one spin's atoms to the other's, which makes the two spins' bands the same at every k-point. None of the orders that were searched is one."]}}